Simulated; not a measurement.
{"property": "hyperfine couplings of a paramagnetic defect, as ESR and ENDOR would see them", "host": "silicon", "formula": "Si", "defect": "Au on a site of Si next to an interstitial F", "symbol": "Au_Si–F_i", "charge": 1, "spin_S": "1/2", "method": "Every coupling is calculated by DFT, and not measured, in the plane-wave PAW program VASP 6.6.1 (a patched build), with the tensors as in Szász, Hornos, Marsman and Gali (Phys. Rev. B 88, 075202). Each is under its method's name: the screened hybrid HSE06; DD-PBE0, an unscreened hybrid with a share of 1/ε∞ = 0.089 of exact exchange (with ε∞ from HSE06 in our DFT code); the meta-GGA r²SCAN; or the GGA PBEsol. With less exact exchange a trapped carrier tends to spread further. The cell has 216 sites, on r²SCAN's lattice from our DFT code, with the Γ point alone, a cutoff of 400 eV and the PAW files Au, F and Si_GW. The starting structure and the spin came from an earlier search over sites, shapes and spins, in r²SCAN and HSE06 in our DFT code. That state was first relaxed more tightly in HSE06 in that program. HSE06 relaxed it at that spin, aiming at forces under 0.05 eV/Å. Each method was then made self-consistent at that one structure and spin, from HSE06's orbitals. To show the one k-point's error, which is probably smaller in the hybrids, PBEsol was also run on a 2×2×2 Monkhorst–Pack mesh. The contact term includes VASP's perturbative term for the core's polarisation at Au and F, which VASP finds with a GGA's potential in every method. It leaves out the frozen core's polarisation at Si. No quadrupole coupling is given for Au, as the field gradient there depends too much on the PAW file or on spin–orbit coupling. The calculation is scalar-relativistic, with no spin–orbit coupling, and so has no g shift and no orbital term. It has no vibrations either. Nuclear spins, moments and abundances are from EasySpin's table, after Stone (IAEA INDC(NDS)-0658 and 0650).", "lab_check": "For transition-metal guests' own nuclei, the method missed its check against 28 measured couplings: HSE06's median error in a coupling's size was 39%, with 8 within 30%. DD-PBE0's was 39%, r²SCAN's 51% and PBEsol's 48%. Even the 16 d³ and d⁵ ions of V to Fe, which have little orbital moment, were all too small in size in HSE06, by 30 to 57%. The 5 d⁷ and d⁸ ions of Co, Ni and Cu, whose orbital term is left out, were all too large, by 15 to 216%. For nuclei other than transition-metal guests' own, the method passed its check against 73 measured couplings of 45 centres: HSE06's median error in a coupling's size was 7%, with 65 within 30%. DD-PBE0's was 7%, r²SCAN's 10% and PBEsol's 19%. HSE06's median error in 16 measured quadrupole couplings' sizes was 8%, and 58 of 71 centres had the point group of their source's model. Signs weren't checked, and many of the measured values were read from abstracts or from others' tables. Another 8 measured centres have no finished calculation.", "known_error": "In tests in HSE06 on a few centres, the largest coupling of the atom with the most spin changed by up to 7% in a cell twice as large (5 centres, in SiC, AlN, Si₃N₄ and HfO₂), by up to 3% with a higher cutoff and finer grids (9 centres), and by under 1% when relaxed further (10). In the first two of those tests, weaker couplings changed by up to 11% and 6%. All of those were at the Γ point. For five more centres in smaller cells of InGaZnO₄, In₂O₃ and ZnO, three of them at a mean-value point, the higher cutoff and finer grids changed none by over 4%. In narrower gaps the spin reaches further, and the errors are larger: for Se⁺ in Si, in PBEsol, 512 sites on a mesh changed the nearest Si's coupling by about 20%, and a weaker one by over a factor of two. Each PAW file was tested on a few small radicals or free ions, against all-electron X2C in PySCF in the same functional, with the coupling's operator by our own code. Each isotope below has VASP's error in a for the worst test with s-like spin, and for the worst with pure p or d spin, whose a comes from polarisation alone, where there was such a test. Those errors are percentages of the all-electron HSE06 value, and a positive one lies on the side away from zero. With p or d spin, much of r²SCAN's and PBEsol's difference from HSE06 in a is this error in the core's treatment, so b and the atoms' spins compare the functionals more fairly. The field gradients weren't tested in that way. Quadrupole couplings of B, Zn, Ga, Ge and In may be somewhat off. Searching 61 defects again, with three times the random moves, found a lower state at 7 of their 183 stable charges (4%).", "definitions": "Couplings are for H = S·A·I, with the state's whole spin S, and include the sign of the isotope's magnetic moment. The isotropic part a is the contact term. The axial part b is half of the dipolar principal value of largest size, so an axial tensor has a + 2b along its axis and a − b across it. At g = 2, 28.0 MHz splits a line by 1 mT. Vzz is the electric field gradient's principal value of largest size, and η is |Vxx − Vyy|/|Vzz|. In the methods other than HSE06, b and Vzz are from the principal values whose axes lie nearest to HSE06's. An atom's spin is the net spin, in electrons, of all the space that is nearer to it than to any other atom, so a vacancy's is shared among its neighbours. The parts by angular momentum are those within its PAW sphere, which misses much of a diffuse orbital and can take in some of a neighbour's. Places are in Å from the defect's middle. They and the axes are in the Cartesian frame of the primitive cell below. A small v is a vacancy.", "notes": ["The energy changes little in HSE06 as the spin is shared otherwise among its atoms, so a real centre may share it otherwise, or show an average."], "structure_in_HSE06": {"in_words": "One Au lies between the sites, with 6 Si at 2.44 to 2.90 Å and 1 F at 2.57 Å. One F lies between the sites, with 1 Si at 1.63 Å. A 4-fold site of Si is empty, 1.45 Å from the Au and 1.12 Å from the F. Those two atoms are 2.57 Å apart.", "atoms_as_element_x_y_z_spin": ["Au 0.75 0.81 0.76 0.12", "F -0.68 -0.77 -0.68 0.01", "Si -1.65 -1.64 -1.65 0.00", "Si 1.41 -1.45 1.41 -0.01", "Si -1.50 1.42 1.48 0.23", "Si 1.48 1.42 -1.50 0.23", "Si 2.71 0.02 2.71 0.00", "Si -0.06 2.76 2.74 0.03", "Si 2.74 2.76 -0.06 0.03", "Si -0.10 -2.86 -2.89 0.00", "Si -2.89 -2.85 -0.10 0.00", "Si -2.87 -0.07 -2.87 0.00"]}, "spin_on_all_atoms_by_element": {"HSE06": {"Au": 0.12, "F": 0.01, "Si": 0.87}, "DD-PBE0": {"Au": 0.11, "F": 0.01, "Si": 0.87}, "r²SCAN": {"Au": 0.11, "F": 0.01, "Si": 0.87}, "PBEsol": {"Au": 0.1, "F": 0.01, "Si": 0.89}, "PBEsol on the mesh": {"Au": 0.11, "F": 0.01, "Si": 0.87}}, "isotopes": {"¹⁹⁷Au": {"I": "3/2", "γ/2π_MHz/T": 0.741, "Q_barn": 0.547, "natural_abundance_percent": 100.0, "tests_on_radicals": {"with pure d spin": {"all_electron_a_in_HSE06_MHz": -179, "VASP's_error_percent": {"HSE06": -9, "PBEsol": 14}}, "with s-like spin": {"all_electron_a_in_HSE06_MHz": 2786, "VASP's_error_percent": {"HSE06": 5, "r²SCAN": 8, "PBEsol": 12}}, "VASP's_error_in_b_in_HSE06_percent": 25}}, "¹⁹F": {"I": "1/2", "γ/2π_MHz/T": 40.078, "natural_abundance_percent": 100.0, "tests_on_radicals": {"with s-like spin": {"all_electron_a_in_HSE06_MHz": 999, "VASP's_error_percent": {"HSE06": -1, "r²SCAN": 7, "PBEsol": 0}}, "with pure p spin": {"all_electron_a_in_HSE06_MHz": 153, "VASP's_error_percent": {"HSE06": 32, "r²SCAN": 205, "PBEsol": 59}}, "VASP's_error_in_b_in_HSE06_percent": 1}}, "²⁹Si": {"I": "1/2", "γ/2π_MHz/T": -8.465, "natural_abundance_percent": 4.6832, "tests_on_radicals": {"with s-like spin": {"all_electron_a_in_HSE06_MHz": -416, "VASP's_error_percent": {"HSE06": 1, "r²SCAN": -5, "PBEsol": 2}}, "with pure p spin": {"all_electron_a_in_HSE06_MHz": -145, "VASP's_error_percent": {"HSE06": 3, "r²SCAN": -15, "PBEsol": 8}}, "VASP's_error_in_b_in_HSE06_percent": -1}}}, "about_the_shells": "No symmetry was imposed on the runs. The approximate point group has those of the crystal's operations that keep the nearby atoms within 0.07 Å (0.2 Å in a flexible network, if its bonds match), and the main spins and their couplings within 15%, in HSE06 or on a mesh if one was run. Spins and tensors are averaged over it, since the supercell and its k-point often have less symmetry than the defect. Where they split like nuclei by more than that, the group found is too low. A shell is the nuclei of one element that lie about as far from the defect's middle and whose principal values match within about 5% of the largest, by symmetry or by chance. Its values are their mean, and its place, neighbours and axis are those of one of them. Only the defect's own atoms, those with the most spin and the most strongly coupled are given, and none that lies nearly as close to the defect's image in the next cell. The values are for one frozen structure, whose spin can be gathered on fewer atoms than ESR finds. A real centre that hops or tunnels between like distortions shows their average, and one on another of the host's sites may differ.", "approximate_point_group": "Cs", "shells": [{"nucleus": "¹⁹⁷Au", "count": 1, "role": "the defect's own", "place_Å": "0.75 0.81 0.76", "from_the_nearest_atom_with_the_most_spin_Å": 2.45, "neighbours": "6 Si at 2.44 to 2.90 Å and 1 F at 2.57 Å", "spin_on_each_atom": {"HSE06": 0.119, "DD-PBE0": 0.113, "r²SCAN": 0.113, "PBEsol": 0.1, "PBEsol on the mesh": 0.112}, "spin_in_its_sphere_in_HSE06": {"s": -0.008, "p": 0.064, "d": 0.027}, "isotropic_a_MHz": {"HSE06": -71.3, "DD-PBE0": -53.1, "r²SCAN": -80.6, "PBEsol": -28.9, "PBEsol on the mesh": -37.0}, "core's_part_of_a_in_HSE06_MHz": -3.31, "axial_b_MHz": {"PBEsol": 11.2, "PBEsol on the mesh": 6.85}, "principal_values_in_HSE06_MHz": [-91.2, -81.1, -41.6], "axis_of_b_in_HSE06": "0.71 0.00 -0.71"}, {"nucleus": "¹⁹F", "count": 1, "role": "the defect's own", "caution": "Some of these results are doubtful; see the notes after them.", "place_Å": "-0.68 -0.77 -0.68", "from_the_nearest_atom_with_the_most_spin_Å": 3.18, "neighbours": "1 Si at 1.63 Å", "spin_on_each_atom": {"HSE06": 0.014, "DD-PBE0": 0.012, "r²SCAN": 0.013, "PBEsol": 0.01, "PBEsol on the mesh": 0.014}, "spin_in_its_sphere_in_HSE06": {"p": 0.003}, "isotropic_a_MHz": {"HSE06": -16.0, "DD-PBE0": -9.12, "r²SCAN": -2.98, "PBEsol": -4.72, "PBEsol on the mesh": -1.59}, "core's_part_of_a_in_HSE06_MHz": -5.0, "axial_b_MHz": {"HSE06": 5.39, "DD-PBE0": 4.03, "r²SCAN": 4.71, "PBEsol": 1.89, "PBEsol on the mesh": 2.31}, "principal_values_in_HSE06_MHz": [-26.0, -16.8, -5.22], "notes_on_the_results": {"caution": ["Between the one k-point and the mesh, PBEsol differs by over a third in this shell's largest hyperfine coupling, so every method is rough there."]}}, {"nucleus": "²⁹Si", "count": 2, "role": "the one with the most spin in HSE06", "place_Å": "1.48 1.42 -1.50", "neighbours": "3 Si at 2.33 to 2.35 Å and 1 Au at 2.45 Å", "spin_on_each_atom": {"HSE06": 0.23, "DD-PBE0": 0.201, "r²SCAN": 0.216, "PBEsol": 0.158, "PBEsol on the mesh": 0.148}, "spin_in_its_sphere_in_HSE06": {"s": 0.009, "p": 0.09, "d": 0.001}, "isotropic_a_MHz": {"HSE06": -70.4, "DD-PBE0": -57.9, "r²SCAN": -81.1, "PBEsol": -48.7, "PBEsol on the mesh": -49.2}, "axial_b_MHz": {"HSE06": -29.0, "DD-PBE0": -25.5, "r²SCAN": -27.2, "PBEsol": -20.0, "PBEsol on the mesh": -18.2}, "principal_values_in_HSE06_MHz": [-128, -41.8, -40.9], "axis_of_b_in_HSE06": "0.60 0.57 -0.56"}, {"nucleus": "²⁹Si", "count": 2, "place_Å": "-1.45 4.10 4.07", "from_the_nearest_atom_with_the_most_spin_Å": 3.73, "neighbours": "4 Si at 2.34 to 2.36 Å", "spin_on_each_atom": {"HSE06": 0.04, "DD-PBE0": 0.038, "r²SCAN": 0.039, "PBEsol": 0.035, "PBEsol on the mesh": 0.029}, "spin_in_its_sphere_in_HSE06": {"s": 0.003, "p": 0.015, "d": 0.001}, "isotropic_a_MHz": {"HSE06": -29.0, "DD-PBE0": -25.9, "r²SCAN": -30.3, "PBEsol": -22.5, "PBEsol on the mesh": -23.2}, "axial_b_MHz": {"HSE06": -5.22, "DD-PBE0": -4.86, "r²SCAN": -4.97, "PBEsol": -4.32, "PBEsol on the mesh": -3.51}, "principal_values_in_HSE06_MHz": [-39.4, -24.2, -23.3], "axis_of_b_in_HSE06": "0.59 -0.56 -0.58"}, {"nucleus": "²⁹Si", "count": 2, "place_Å": "4.07 1.35 1.30", "from_the_nearest_atom_with_the_most_spin_Å": 3.82, "neighbours": "4 Si at 2.35 to 2.37 Å", "spin_on_each_atom": {"HSE06": 0.008, "DD-PBE0": 0.008, "r²SCAN": 0.008, "PBEsol": 0.008, "PBEsol on the mesh": 0.007}, "spin_in_its_sphere_in_HSE06": {"s": 0.002, "p": 0.001, "d": 0.001}, "isotropic_a_MHz": {"r²SCAN": -19.2, "PBEsol": -19.5, "PBEsol on the mesh": -14.9}, "axial_b_MHz": {"HSE06": -0.65, "DD-PBE0": -0.58, "r²SCAN": -0.65, "PBEsol": -0.43, "PBEsol on the mesh": -0.46}, "principal_values_in_HSE06_MHz": [-18.5, -16.6, -16.5], "axis_of_b_in_HSE06": "0.93 -0.35 0.08"}, {"nucleus": "²⁹Si", "count": 2, "place_Å": "4.03 1.32 -4.17", "from_the_nearest_atom_with_the_most_spin_Å": 3.69, "neighbours": "4 Si at 2.35 to 2.36 Å", "spin_on_each_atom": {"HSE06": 0.021, "DD-PBE0": 0.021, "r²SCAN": 0.021, "PBEsol": 0.02, "PBEsol on the mesh": 0.016}, "spin_in_its_sphere_in_HSE06": {"s": 0.002, "p": 0.007, "d": 0.001}, "isotropic_a_MHz": {"PBEsol": -8.14, "PBEsol on the mesh": -11.8}, "axial_b_MHz": {"HSE06": -2.74, "DD-PBE0": -2.65, "r²SCAN": -2.71, "PBEsol": -2.4, "PBEsol on the mesh": -1.7}, "principal_values_in_HSE06_MHz": [-18.0, -10.1, -9.52], "axis_of_b_in_HSE06": "0.63 0.52 -0.58"}, {"nucleus": "²⁹Si", "count": 2, "place_Å": "1.29 4.03 -4.15", "from_the_nearest_atom_with_the_most_spin_Å": 3.72, "neighbours": "4 Si at 2.35 to 2.37 Å", "spin_on_each_atom": {"HSE06": 0.013, "DD-PBE0": 0.012, "r²SCAN": 0.012, "PBEsol": 0.011, "PBEsol on the mesh": 0.013}, "spin_in_its_sphere_in_HSE06": {"s": 0.001, "p": 0.004, "d": 0.001}, "isotropic_a_MHz": {"DD-PBE0": -9.95, "r²SCAN": -12.0, "PBEsol": -9.2, "PBEsol on the mesh": -11.0}, "axial_b_MHz": {"HSE06": -1.68, "DD-PBE0": -1.58, "r²SCAN": -1.66, "PBEsol": -1.36, "PBEsol on the mesh": -1.33}, "principal_values_in_HSE06_MHz": [-14.0, -9.13, -8.81], "axis_of_b_in_HSE06": "0.62 0.56 -0.55"}, {"nucleus": "²⁹Si", "count": 1, "caution": "Some of these results are doubtful; see the notes after them.", "place_Å": "1.41 -1.45 1.41", "from_the_nearest_atom_with_the_most_spin_Å": 4.09, "neighbours": "3 Si at 2.35 to 2.36 Å and 1 Au at 2.44 Å", "spin_on_each_atom": {"HSE06": -0.012, "DD-PBE0": 0.002, "r²SCAN": 0.001, "PBEsol": 0.011, "PBEsol on the mesh": 0.08}, "spin_in_its_sphere_in_HSE06": {"s": -0.001, "p": -0.011, "d": 0.003}, "isotropic_a_MHz": {"HSE06": 7.49, "DD-PBE0": 5.37, "r²SCAN": 6.08, "PBEsol": 3.7, "PBEsol on the mesh": -27.6}, "axial_b_MHz": {"HSE06": 3.09, "DD-PBE0": 1.36, "r²SCAN": 1.31, "PBEsol": 0.45, "PBEsol on the mesh": -9.04}, "principal_values_in_HSE06_MHz": [13.7, 4.75, 4.04], "axis_of_b_in_HSE06": "0.66 -0.36 0.66", "notes_on_the_results": {"caution": ["Between the one k-point and the mesh, PBEsol differs by over a third in this shell's largest hyperfine coupling, so every method is rough there."]}}], "agreement_between_methods": {"about": "Each is against HSE06. The overlap is 1 − Σ|s − s′|/Σ(|s| + |s′|) over all atoms, and is 1 where their spins are the same. The counts and the mean are over the shells above that have a principal value of 5 MHz or more in HSE06, and the mean is of the changes' sizes, in the principal value whose axis lies nearest to that of HSE06's largest.", "DD-PBE0": {"overlap_of_the_atoms'_spins": 0.93, "shells_with_the_same_sign_of_a": "8 of 8", "same_strongest_shell": true, "mean_change_in_the_largest_principal_value_percent": 19}, "r²SCAN": {"overlap_of_the_atoms'_spins": 0.95, "shells_with_the_same_sign_of_a": "8 of 8", "same_strongest_shell": true, "mean_change_in_the_largest_principal_value_percent": 17}, "PBEsol": {"overlap_of_the_atoms'_spins": 0.82, "shells_with_the_same_sign_of_a": "8 of 8", "same_strongest_shell": true, "mean_change_in_the_largest_principal_value_percent": 37}}, "host_crystal": {"space_group": "Fd-3m", "primitive_cell_Å": ["0.0000 2.7221 -2.7221", "-2.7221 -2.7221 0.0000", "0.0000 2.7221 2.7221"], "supercell_matrix": [[-3, -6, -3], [-3, 0, 3], [-3, 0, -3]], "nearest_image_Å": 16.3}, "run_times": ["a rough start in PBEsol or PBEsol+U, an HSE06 relaxation, and the couplings in HSE06 and then in the three other methods, and in PBEsol on a mesh, in VASP (217 atoms): 10,478 s on 32 vCPUs (AMD EPYC)."]}